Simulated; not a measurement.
{"property": "adsorption energy", "adsorbate": "HF", "adsorbate_name": "hydrogen fluoride", "adsorbate_formula": "HF", "surface": "bare bixbyite Y₂O₃(111)", "series": ["Adsorption of the hydrides of C, N, O and F on bare bixbyite Y₂O₃(111), changing the element", "Adsorption of the hydrogen halides on bare bixbyite Y₂O₃(111), changing the halogen", "Adsorption of fluorinating gases on bare bixbyite Y₂O₃(111), changing the gas", "Adsorption of HF on bare oxides, changing the oxide", "Adsorption of HF on bixbyite Y₂O₃(111), changing how the surface is ended"], "definition": "The energy of the slab with one adsorbate, less those of the relaxed clean slab and the free adsorbate, so that a negative one means binding. It has no zero-point, thermal or spin–orbit term.", "method": "Plane-wave PAW DFT, with a dipole correction and Gaussian smearing of 0.01 eV, extrapolated to none. r²SCAN+rVV10 relaxed the slabs at a cutoff of 570 eV with the Γ point. rev-vdW-DF2, RPBE-D3, HSE06-D3 and ωB97M-V are self-consistent single points on those structures, at 510 eV (570 for ωB97M-V). D3 is the dftd3 library's, with zero damping for RPBE and Becke–Johnson damping for HSE06. The free adsorbate is in a box, at Γ. The DFT code's cutoffs are the middle of a smooth edge, and its single points have its search for lower electronic states. The slab's runs have no spin, and that with the adsorbate was tested for a magnetic state.", "slab": "The slab was cut from the bulk crystal, with 3 trilayers, of which the lowest is held. Its back is bare and relaxed. Its cell has 72 O and 48 Y, and one adsorbate on one side, which is 0.52 per nm².", "search": "The learned potential PET-MAD with D3 proposed poses from 80 starts and 24 further moves, and a second search proposed other sites for a product. DFT took a few steps in 17 trials, and went on to relax 10. The search was for the whole molecule, and didn't look for its reactions, whose products may lie much lower. Starts were put in contact, so a barrier may lie between the gas and a structure here.", "known_errors": "Against 25 measured energies of small molecules on bare MgO, TiO₂ and ZnO, r²SCAN+rVV10 passed our check. It missed them by 0.12 eV on average (20% of their mean), always binding too strongly, and changes between like cases by 0.08 eV (23%). The other methods' errors in the energies were 9% in rev-vdW-DF2, 17% in RPBE-D3, 24% in HSE06-D3 and 19% in ωB97M-V. None of those adsorbates split or took the slab's atoms, so this case counts as unchecked. In 76 adsorptions of molecules on silicon and, less often, its oxide and nitride, mostly weak ones, the mean differences from our values corrected to CCSD(T) were 8% (0.05 eV) for r²SCAN+rVV10, 10% for rev-vdW-DF2, 12% for ωB97M-V, 15% for RPBE-D3 and 17% for HSE06-D3. In 70 random cases, two searches that were at least as thorough as this one differed by over 0.05 eV in five (by up to 1.2 eV, or about 50%), and in a sixth only one of them found a minimum with the molecule whole. So a lower structure is missed in a few per cent or more. In 25 cases, 1.3 to 2 times the area moved the energy by 0.02 eV on average (1%), and 0.19 at most. In 27 cases on nine crystalline faces, a slab half as thick again moved it by 0.01 eV on average (1%) and 0.08 at most, but on rutile TiO₂(110) the thickness moved it by up to 0.3 eV (12%).", "outcome": "No start stayed whole when DFT relaxed it, even one that began with no bond to the surface, so there is no value for the whole adsorbate. The rest is for the lowest product of those starts or of the same at other sites, which needn't be the lowest that there is.", "energy_of_that_product_eV": {"r²SCAN+rVV10": -3.07, "rev-vdW-DF2": -2.82, "RPBE-D3": -2.66, "HSE06-D3": -2.92, "ωB97M-V": -3.18}, "agreement": "The 5 functionals agree on the sign. They span 0.52 eV, or 17% of r²SCAN+rVV10's value.", "in_r²SCAN+rVV10": {"geometry": {"about": "A bond here is a distance within 0.4 Å of the sum of two covalent radii, or 0.3 Å with H.", "binding": "It is split into F (bonded to the surface's Y) and H (bonded to the surface's O). Within the adsorbate 1 F–H bond opened.", "bonds_to_the_surface": {"adsorbate F to surface Y (which had bonds to 5 O)": {"ang": [2.4, 2.44, 2.68], "bond_index_ICOBI": [0.27, 0.26, 0.16]}, "adsorbate H to surface O (which had bonds to 3 Y)": {"ang": [0.96], "bond_index_ICOBI": [0.82]}}, "height_of_its_lowest_F_over_the_outermost_O_ang": 0.15, "largest_move_in_the_slab_but_for_H_ang": {"Y": 0.26}, "shortest_distance_to_its_periodic_images_ang": 11.21}, "rVV10's_term_within_the_whole_eV": -0.1, "bader_charges_e": {"net_on_the_adsorbate's_atoms": -0.29, "at_its_closest_bonds_before_and_after": {"adsorbate H": [0.72, 0.57], "surface O (which had bonds to 3 Y)": [-1.44, -1.36], "adsorbate F": [-0.72, -0.86], "surface Y (which had bonds to 5 O)": [2.18, 2.25]}}, "dipole_of_the_free_adsorbate_debye": 1.79, "shift_of_the_vacuum_level_on_adsorption_eV": -0.14, "other_relaxed_structures": [{"binding": "It is split into F (bonded to the surface's Y) and H (bonded to the surface's O). Within the adsorbate 1 F–H bond opened.", "energy_from_the_same_zero_eV": -2.89}], "structure": {"about": "In Å, from the slab's nearest atom, with z along the outward normal.", "cell_ang": [[14.966, 0.0, 0.0], [-7.483, 12.961, 0.0], [0.0, 0.0, 25.0]], "adsorbate": ["F -3.68 0.07 -0.01", "H 0.11 -0.16 0.94"], "nearest_atoms_of_the_slab": ["O 0.00 0.00 0.00", "Y -1.84 1.24 -1.01", "Y -5.60 1.03 -1.15", "Y -3.49 -2.22 -1.38", "O -3.65 1.92 -1.99", "O -5.44 -1.23 -1.73", "O -1.93 -0.75 -2.05", "Y -0.08 -1.97 -1.37", "Y 1.84 1.13 -1.08", "O 3.57 0.04 -0.25", "O 1.57 -3.19 -0.54", "O 1.81 -0.89 -2.30", "O -0.04 1.93 -2.21", "O -1.84 3.39 -0.48", "O 1.81 3.14 -0.23"]}}, "orbital_levels_from_the_vacuum_eV": {"about": "A thin slab's edges differ from a thick crystal's, and may be those of either face. An empty level within 1.2 eV of the vacuum is left out.", "r²SCAN+rVV10": {"clean_slab_over_the_whole_zone": {"highest_filled": -5.7, "lowest_empty": -2.19}, "free_adsorbate": {"highest_filled": -10.07}, "with_the_adsorbate_on_the_mesh": {"highest_filled": -5.56, "lowest_empty": -2.04, "shares_of_those_on_the_adsorbate": [0.0, 0.01]}}, "HSE06": {"clean_slab_over_the_whole_zone": {"highest_filled": -6.37, "lowest_empty": -1.99}, "free_adsorbate": {"highest_filled": -11.42}, "with_the_adsorbate_on_the_mesh": {"highest_filled": -6.22, "lowest_empty": -1.83, "shares_of_those_on_the_adsorbate": [0.0, 0.01]}}}, "runs_below": "They are those on the slab with its adsorbate, and any that ran out of memory. The references' had like inputs, and are left out with their warnings. The first steps were stopped after six on purpose, which the DFT code can call a failure.", "run_times": ["search for poses with the learned potential PET-MAD-S 1.6.0 and D3 (122 atoms): 514 s on 16 vCPUs (Intel Xeon).", "r²SCAN+rVV10 first steps from several poses in the DFT code, 5 runs (122 atoms): 149 to 508 s each on 8 vCPUs (AMD EPYC).", "r²SCAN+rVV10 relaxation, 10 runs (122 atoms): 168 to 386 s each on 8 vCPUs (AMD EPYC).", "relaxations with a learned potential, and not DFT (122 atoms): 27 s on one shared H100.", "run in the DFT code that needed more memory, 2 runs: 185 to 219 s each on 8 vCPUs (AMD EPYC).", "r²SCAN+rVV10 single point, 2 runs (122 atoms): 174 to 188 s each on 16 vCPUs (AMD EPYC).", "rev-vdW-DF2 and RPBE single points (122 atoms): 65 s on 8 vCPUs (AMD EPYC).", "HSE06 single point (122 atoms): 16 s on one H200.", "ωB97M-V single point (122 atoms): 33 s on one H200."]}